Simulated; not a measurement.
{"material": "amorphous SiO₂/largely crystalline HfO₂ with an oxide layer of 50% Ba and 50% In", "family": "dipole layers between amorphous silica and largely crystalline hafnia", "design": {"dopant": "In", "codopant": "Ba", "share": 50}, "added_cations_1e14_per_cm2": {"Ba": 3.63, "In": 3.63}, "method": "Learned potentials made this structure. NEP89 quenched the two films, and PET-MAD relaxed them, and then, with every mass set to 25 u, melted the middle of the stack at 5000 K, held it at 3200 K for 4.5 ps, cooled it to 1400 K in 9 ps and then to 100 K, and relaxed it. r²SCAN at 500 eV (PAW, Γ point, dipole correction) then relaxed it for up to 12 steps, towards 0.12 eV/Å. Atoms tagged 0 stayed where the potentials put them, and those tagged 2 moved as one body. The undoped stacks' and crystalline oxides' values were calculated beforehand in the DFT code, with the same PAW files. A threshold shift is the vacuum step of a blank, which is the same stack with a layer of HfO₂, less this stack's.", "check_against_measurements": "This method missed its check: for six elements, differences between mean shifts were 0.32 V off, where 0.25 was allowed and predicting no change gives 0.44. That supports a large change's direction, and not its size. The other quantities are unchecked. No measured shift was compared for Ba. No measured shift was compared for In.", "limits": "There is no silicon channel, gate metal or fixed charge, and the layer was put at the interface by hand. The potentials have no explicit long-range electrostatics. PET-MAD's energies favour large dipoles more than r²SCAN's do, so it probably exaggerates differences between layers. The slab's free faces can set its gap. The melt's height is fixed by an assumed volume for each oxide, which the added thickness mostly repeats.", "note": "This is one small glass. Its step scatters from glass to glass by 0.6 to 1.2 V, depending on the layer, so only the mean of many is a prediction. A state's shares are as the DFT code divides it among the atoms, and another division would give other shares.", "zero_of_the_shifts": "The blank only adds HfO₂ to HfO₂, which should shift nothing, yet its vacuum step lies 0.26 ± 0.05 V from that of the stack with no layer, for an unknown cause. So the zero of these shifts is unsure by about that much, and those from the blank were mostly more negative than the measured ones.", "threshold_shift_of_all_cells_V": {"mean": -0.942, "standard_error": 0.076, "cells": 127, "mean_from_the_stack_with_no_layer": -0.672}, "r2SCAN": {"vacuum_step_hafnia_less_silica_eV": -0.664, "slab_gap_eV": 3.186, "highest_filled_state_shares": {"O": 0.95, "Si": 0.0, "Hf": 0.05, "Ba": 0.0, "In": 0.0}, "lowest_empty_state_shares": {"O": 0.53, "Si": 0.01, "Hf": 0.13, "Ba": 0.02, "In": 0.3}, "threshold_shift_V": -1.241, "largest_force_left_eV_per_angstrom": 0.06, "dopants": {"Ba": {"effective_coordination_number": 4.61, "oxygen_bond_angstrom": 2.69, "share_of_its_oxygens_on_Si": 0.72, "share_of_its_oxygens_on_Hf": 0.56}, "In": {"effective_coordination_number": 4.78, "oxygen_bond_angstrom": 2.153, "share_of_its_oxygens_on_Si": 0.29, "share_of_its_oxygens_on_Hf": 0.76}}, "Si_O_Si_bridges": 40, "oxygens_on_one_Si": 16, "O_O_bonds": 0}, "structure_from_the_learned_potentials": {"cell_angstrom": [10.5, 10.5, 29.0], "elements": "O O O O O Si O Si O O O O Si O Si O Si O Si O O O O Si O Si Si Si O Si O O O Si O Si Si O Si Si O O Si O O Si O Si O O O O O O O Si Si O O O O Si O O O O O O Si O O Si O Hf O O O O Hf Hf O O Hf O O Hf O O Hf O Hf O O O O O Hf O Hf O O O O O O O Hf O O O Hf Hf Hf O O Hf O Hf Hf O O O Hf Hf Hf O O O O O O Hf Hf Hf O O Hf O O O O O O Hf Ba O In O In O O Ba In O In O Ba O Ba O O O", "tags": "000101110101011001100000000101101110000000101101110011000101111110111101122221211211221121212222121122221221211221121212221111222112111211111212111111111111111111", "positions_angstrom": [[1.98, 3.914, 7.762], [7.871, 2.614, 7.88], [5.545, 5.747, 6.384], [4.582, 7.797, 9.826], [4.013, 0.08, 5.804], [9.866, 5.52, 13.251], [5.213, 4.923, 10.532], [1.73, 5.704, 11.15], [9.98, 6.447, 5.002], [8.5, 9.772, 14.542], [4.756, 4.007, 8.151], [2.88, 4.731, 11.758], [0.583, 4.335, 8.491], [6.735, 9.259, 10.104], [3.483, 8.329, 10.87], [0.914, 9.46, 8.741], [7.845, 2.907, 6.265], [6.123, 0.75, 14.541], [1.944, 0.08, 9.361], [8.814, 4.104, 5.743], [8.344, 1.584, 5.429], [6.611, 7.559, 8.061], [1.002, 4.284, 5.348], [5.262, 9.753, 6.42], [1.362, 9.98, 6.227], [8.335, 0.04, 5.952], [10.143, 5.045, 5.842], [10.136, 1.036, 11.216], [5.351, 8.254, 5.796], [1.639, 1.341, 16.044], [9.81, 10.044, 11.683], [2.798, 0.661, 8.055], [8.541, 2.868, 14.644], [10.052, 2.724, 14.036], [7.631, 0.853, 16.674], [9.176, 7.733, 5.64], [5.084, 4.227, 6.582], [10.095, 8.07, 6.937], [2.203, 3.553, 6.174], [0.196, 9.522, 7.292], [6.27, 3.27, 6.014], [4.989, 9.603, 8.007], [4.527, 4.803, 11.989], [9.394, 0.018, 7.207], [8.856, 1.739, 10.405], [5.756, 3.731, 9.533], [2.123, 1.965, 5.869], [5.02, 7.666, 13.398], [9.57, 4.652, 16.882], [7.509, 4.011, 9.733], [6.756, 10.362, 6.291], [8.835, 9.25, 5.023], [2.304, 7.217, 10.943], [2.92, 9.786, 10.401], [10.26, 2.956, 8.664], [2.582, 0.539, 6.456], [6.294, 7.138, 6.513], [4.12, 8.626, 12.354], [7.734, 7.048, 5.832], [4.424, 7.816, 14.898], [5.515, 2.268, 10.058], [7.258, 10.441, 15.373], [0.351, 1.806, 15.125], [0.446, 5.95, 12.112], [1.027, 1.081, 10.299], [10.331, 5.324, 7.445], [5.256, 3.64, 12.862], [0.996, 5.121, 9.833], [8.64, 2.881, 9.244], [2.889, 2.091, 15.355], [3.7, 4.014, 5.765], [5.766, 8.605, 9.026], [1.528, 1.743, 17.633], [1.81, 7.366, 22.47], [5.307, 0.683, 23.998], [0.059, 0.996, 22.172], [5.306, 3.49, 23.936], [2.287, 4.851, 19.394], [8.81, 2.116, 22.465], [8.205, 3.134, 16.825], [9.376, 9.991, 19.158], [1.807, 0.683, 23.993], [3.644, 3.044, 19.614], [9.021, 7.531, 16.579], [5.311, 8.743, 23.944], [5.31, 7.367, 22.475], [6.789, 5.964, 15.285], [1.317, 10.014, 19.379], [3.56, 10.032, 23.57], [1.868, 7.377, 20.388], [0.061, 10.034, 23.568], [3.742, 1.124, 19.13], [3.559, 0.997, 22.178], [8.81, 5.93, 23.995], [5.305, 5.929, 23.998], [7.063, 8.775, 21.993], [7.886, 7.622, 14.98], [0.059, 6.249, 22.176], [4.968, 8.244, 16.812], [3.613, 8.437, 18.442], [1.808, 5.93, 23.991], [3.559, 6.25, 22.175], [1.806, 3.49, 23.931], [7.059, 6.251, 22.183], [9.505, 2.035, 17.888], [3.553, 3.52, 21.981], [0.057, 4.779, 23.56], [6.402, 10.109, 19.305], [0.059, 8.77, 21.99], [8.723, 7.603, 20.276], [0.221, 1.291, 19.331], [3.555, 4.78, 23.562], [5.308, 2.115, 22.469], [8.887, 1.85, 20.327], [7.228, 4.822, 17.879], [7.06, 10.033, 23.574], [5.424, 2.528, 20.447], [1.808, 2.115, 22.462], [6.853, 8.325, 19.821], [1.812, 8.741, 23.939], [8.808, 3.491, 23.934], [0.054, 3.521, 21.977], [3.594, 6.584, 19.463], [6.824, 3.949, 19.878], [0.116, 8.411, 19.827], [4.043, 3.291, 17.551], [7.057, 3.524, 21.983], [7.059, 1.001, 22.184], [8.811, 8.742, 23.947], [3.964, 6.32, 17.33], [1.75, 10.231, 16.166], [7.057, 4.78, 23.567], [7.839, 0.813, 18.809], [2.9, 10.298, 18.104], [6.219, 3.34, 15.797], [8.814, 0.684, 23.995], [8.776, 6.166, 17.954], [1.626, 2.384, 20.298], [6.934, 2.562, 18.425], [6.662, 9.0, 15.937], [4.481, 10.239, 16.77], [3.568, 8.773, 21.988], [6.605, 7.996, 13.222], [8.81, 7.369, 22.476], [6.121, 0.736, 11.789], [6.573, 7.459, 18.049], [6.89, 4.292, 13.97], [4.763, 6.159, 12.847], [4.833, 1.728, 16.032], [10.272, 2.01, 12.581], [0.104, 6.662, 18.732], [0.449, 9.381, 14.044], [0.329, 4.889, 20.202], [5.219, 7.385, 20.412], [5.368, 4.862, 17.035], [0.133, 4.283, 14.052], [8.434, 7.771, 11.091], [9.602, 6.985, 13.937], [1.737, 4.597, 16.7], [5.005, 4.89, 19.551], [8.796, 4.828, 19.835], [8.432, 5.032, 12.705]]}, "structure_after_r2SCAN": {"cell_angstrom": [10.5, 10.5, 29.0], "elements": "O O O O O Si O Si O O O O Si O Si O Si O Si O O O O Si O Si Si Si O Si O O O Si O Si Si O Si Si O O Si O O Si O Si O O O O O O O Si Si O O O O Si O O O O O O Si O O Si O Hf O O O O Hf Hf O O Hf O O Hf O O Hf O Hf O O O O O Hf O Hf O O O O O O O Hf O O O Hf Hf Hf O O Hf O Hf Hf O O O Hf Hf Hf O O O O O O Hf Hf Hf O O Hf O O O O O O Hf Ba O In O In O O Ba In O In O Ba O Ba O O O", "tags": "000101110101011001100000000101101110000000101101110011000101111110111101122221211211221121212222121122221221211221121212221111222112111211111212111111111111111111", "positions_angstrom": [[1.98, 3.914, 7.762], [7.871, 2.614, 7.88], [5.545, 5.747, 6.384], [4.576, 7.772, 9.768], [4.013, 0.08, 5.804], [9.875, 5.504, 13.17], [5.233, 4.93, 10.497], [1.743, 5.715, 11.111], [9.98, 6.447, 5.002], [8.499, 9.752, 14.364], [4.756, 4.007, 8.151], [2.876, 4.715, 11.69], [0.583, 4.335, 8.491], [6.723, 9.26, 10.094], [3.496, 8.326, 10.815], [0.914, 9.46, 8.741], [7.845, 2.907, 6.265], [6.132, 0.74, 14.408], [1.95, 0.08, 9.348], [8.814, 4.104, 5.743], [8.344, 1.584, 5.429], [6.611, 7.559, 8.061], [1.002, 4.284, 5.348], [5.262, 9.753, 6.42], [1.362, 9.98, 6.227], [8.335, 0.04, 5.952], [10.143, 5.045, 5.842], [10.151, 1.02, 11.144], [5.351, 8.254, 5.796], [1.671, 1.313, 15.875], [9.877, 10.019, 11.6], [2.798, 0.661, 8.055], [8.556, 2.84, 14.491], [10.071, 2.707, 13.916], [7.698, 0.833, 16.499], [9.176, 7.733, 5.64], [5.084, 4.227, 6.582], [10.095, 8.07, 6.937], [2.203, 3.553, 6.174], [0.196, 9.522, 7.292], [6.27, 3.27, 6.014], [4.989, 9.603, 8.007], [4.516, 4.795, 11.935], [9.394, 0.018, 7.207], [8.852, 1.686, 10.345], [5.773, 3.728, 9.518], [2.123, 1.965, 5.869], [5.048, 7.661, 13.297], [9.583, 4.648, 16.69], [7.522, 4.004, 9.73], [6.756, 10.362, 6.291], [8.835, 9.25, 5.023], [2.319, 7.222, 10.904], [2.935, 9.788, 10.369], [10.26, 2.956, 8.664], [2.582, 0.539, 6.456], [6.294, 7.138, 6.513], [4.169, 8.645, 12.27], [7.734, 7.048, 5.832], [4.447, 7.84, 14.781], [5.529, 2.26, 10.008], [7.28, 10.429, 15.213], [0.363, 1.773, 14.986], [0.482, 5.982, 12.084], [1.054, 1.105, 10.253], [10.331, 5.324, 7.445], [5.222, 3.628, 12.808], [0.978, 5.142, 9.813], [8.642, 2.87, 9.24], [2.912, 2.042, 15.154], [3.7, 4.014, 5.765], [5.767, 8.6, 9.017], [1.574, 1.722, 17.458], [1.831, 7.333, 22.271], [5.329, 0.65, 23.799], [0.081, 0.963, 21.973], [5.328, 3.457, 23.737], [2.324, 4.819, 19.191], [8.832, 2.083, 22.266], [8.237, 3.116, 16.668], [9.374, 9.95, 18.988], [1.829, 0.65, 23.794], [3.664, 3.013, 19.428], [9.042, 7.555, 16.47], [5.332, 8.71, 23.745], [5.332, 7.334, 22.276], [6.804, 5.956, 15.147], [1.313, 9.977, 19.172], [3.582, 9.998, 23.37], [1.889, 7.346, 20.195], [0.083, 10.0, 23.369], [3.732, 1.093, 18.995], [3.58, 0.964, 21.979], [8.831, 5.897, 23.796], [5.326, 5.896, 23.799], [7.085, 8.742, 21.794], [7.898, 7.608, 14.883], [0.081, 6.216, 21.977], [5.001, 8.239, 16.692], [3.619, 8.415, 18.281], [1.829, 5.896, 23.792], [3.58, 6.217, 21.976], [1.827, 3.457, 23.732], [7.08, 6.218, 21.984], [9.549, 2.023, 17.716], [3.574, 3.486, 21.782], [0.078, 4.746, 23.361], [6.409, 10.056, 19.064], [0.08, 8.737, 21.791], [8.749, 7.546, 20.065], [0.231, 1.262, 19.157], [3.577, 4.747, 23.363], [5.33, 2.082, 22.27], [8.894, 1.807, 20.14], [7.258, 4.794, 17.725], [7.082, 10.0, 23.375], [5.449, 2.498, 20.247], [1.83, 2.082, 22.263], [6.886, 8.303, 19.641], [1.834, 8.708, 23.74], [8.829, 3.458, 23.735], [0.076, 3.488, 21.778], [3.617, 6.564, 19.294], [6.851, 3.911, 19.698], [0.142, 8.367, 19.629], [4.075, 3.26, 17.369], [7.079, 3.491, 21.784], [7.081, 0.968, 21.985], [8.832, 8.709, 23.748], [3.984, 6.31, 17.163], [1.767, 10.202, 16.002], [7.079, 4.747, 23.368], [7.857, 0.766, 18.615], [2.921, 10.277, 17.945], [6.256, 3.327, 15.654], [8.836, 0.651, 23.796], [8.797, 6.142, 17.808], [1.628, 2.381, 20.1], [6.968, 2.523, 18.243], [6.686, 9.007, 15.811], [4.5, 10.239, 16.622], [3.589, 8.74, 21.789], [6.628, 7.964, 13.109], [8.832, 7.336, 22.276], [5.977, 0.695, 11.756], [6.6, 7.409, 17.876], [6.912, 4.268, 13.845], [4.724, 6.161, 12.775], [4.854, 1.728, 15.891], [10.297, 2.023, 12.461], [0.147, 6.598, 18.546], [0.462, 9.334, 13.956], [0.369, 4.832, 20.012], [5.252, 7.362, 20.217], [5.399, 4.856, 16.896], [0.156, 4.26, 13.945], [8.471, 7.812, 11.07], [9.601, 6.954, 13.868], [1.762, 4.576, 16.525], [5.037, 4.867, 19.351], [8.831, 4.774, 19.645], [8.459, 5.016, 12.588]]}, "run_times": ["melt and quench of 2 cells with the learned potential PET-MAD, 64 runs (162 atoms): 2,210 to 11,181 s each on 4 vCPUs (AMD EPYC, Intel Xeon).", "r²SCAN relaxation, 127 runs (162 atoms): 112 to 1,257 s each on 16 vCPUs (AMD EPYC, Intel Xeon).", "HSE06 single point, 4 runs (162 atoms): 539 to 985 s each on 16 vCPUs (AMD EPYC, Intel Xeon)."]}